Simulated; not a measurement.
{"formula": "LaY3Sc", "space_group": "C2/c", "property": "Bader charges", "method": {"name": "r²SCAN, with Bader's analysis of the density", "program": "our DFT code", "known_error": "In our tests on over 100 crystals, our DFT code's and VASP's mean charges of an element differed by 0.01 e in the median, and by about 0.3 e at most, in perchlorates, where our DFT code's match a calculation with all the electrons."}, "notes": ["Sites are numbered by element in the order of the structure's list, and are given only where an element's atoms differ by 0.05 e or more.", "A Bader charge is not an oxidation state: in a salt it's usually smaller, and in an alloy it also counts how the atoms share the space.", "Our own script averages the atoms' charges, and gives any maximum of the density on a bond between two like atoms of a non-metal or metalloid to those atoms.", "Electrons between the atoms, as in an electride, count as an atom's unless the density has a maximum there."], "caution": "The crystal's structure or ground state is in some doubt; see the notes after the results.", "structure": {"cell": {"a": 20.028, "b": 9.867, "c": 6.61, "beta": 94.06}, "sites": [["La", "4e", 0, 0.107, 0.25], ["La", "4e", 0, 0.7554, 0.25], ["Y", "8f", 0.0763, 0.4464, 0.3982], ["Y", "8f", 0.1501, 0.0966, 0.6056], ["Y", "8f", 0.169, 0.2609, 0.0853], ["Sc", "8f", 0.2176, 0.421, 0.6558]], "relaxed_in": "r²SCAN", "starting_structure": "a calculated one from the Alexandria database"}, "values": {"mean_charges_e": {"La": -0.18, "Y": 0.37, "Sc": -0.92}, "charges_of_unlike_sites_e": {"La1": 0.2, "La2": -0.56, "Y1": 0.22, "Y2": 0.41, "Y3": 0.47}, "mean_basin_volumes_Å3": {"La": 37.9, "Y": 29.5, "Sc": 36.5}}, "ground_state": {"method": "r²SCAN", "program": "our DFT code", "energy_above_hull_meV_per_atom": 91, "magnetic_order": "antiferromagnetic", "kind_of_order_is_decided_in_this_method": false}, "notes_on_the_results": {"notes": ["The remaining notes are on the crystal's structure and ground state.", "The magnetic order is undecided, since the lowest states are too close to rank with confidence. DFT often gives a metal weak moments that the real one lacks, so this one's may not be real."]}, "run_times": {"this_property": ["Our DFT code, r²SCAN single point with Bader charges (40 atoms, 72 k-points, spin-polarised): 14 min on 16 vCPUs (Intel Xeon)."]}}